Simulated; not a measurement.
{"formula": "Ca2Al2Ge3", "space_group": "C2/m", "property": "electric field gradients and quadrupole couplings", "method": {"name": "r²SCAN", "program": "dft", "known_error": "In our tests on 74 crystals, 83 quadrupole couplings of various elements lay typically 10% from the measured ones, and within 25% four times in five, though small ones can be far off."}, "notes": ["The gradients are for atoms at rest. Vzz is the tensor's principal value of largest size. A coupling is the size of eQVzz/h, for the isotope's tabulated quadrupole moment Q (Stone, IAEA, INDC(NDS)-0833, 2021). A site's number counts its element's sites in the structure's order."], "caution": "Some of these results are doubtful; see the notes after them.", "values": {"sites": {"Ca1": {"Vzz_1e21_V_per_m2": -0.81, "asymmetry": 0.71, "isotope": "43Ca", "quadrupole_coupling_size_MHz": 0.801, "highest_NQR_line_MHz": 0.163}, "Ca2": {"Vzz_1e21_V_per_m2": 0.81, "asymmetry": 0.54, "isotope": "43Ca", "quadrupole_coupling_size_MHz": 0.796, "highest_NQR_line_MHz": 0.165}, "Al1": {"Vzz_1e21_V_per_m2": 0.98, "asymmetry": 0.38, "Vzz_axis": "towards a neighbouring Ge", "isotope": "27Al", "quadrupole_coupling_size_MHz": 3.47, "highest_NQR_line_MHz": 1.01}, "Al2": {"Vzz_1e21_V_per_m2": -0.8, "asymmetry": 0.84, "Vzz_axis": "at 55° to its shortest bond (to Ge)", "isotope": "27Al", "quadrupole_coupling_size_MHz": 2.85, "highest_NQR_line_MHz": 0.774}, "Ge1": {"Vzz_1e21_V_per_m2": -1.85, "asymmetry": 0.19, "isotope": "73Ge", "quadrupole_coupling_size_MHz": 8.78, "highest_NQR_line_MHz": 1.46}, "Ge2": {"Vzz_1e21_V_per_m2": -3.52, "asymmetry": 0.64, "isotope": "73Ge", "quadrupole_coupling_size_MHz": 16.7, "highest_NQR_line_MHz": 2.69}, "Ge3": {"Vzz_1e21_V_per_m2": -2.94, "asymmetry": 0.03, "isotope": "73Ge", "quadrupole_coupling_size_MHz": 14.0, "highest_NQR_line_MHz": 2.33}}}, "structure": {"cell": {"a": 15.985, "b": 4.103, "c": 11.863, "beta": 125.33}, "sites": [["Ca", "4i", 0.1143, 0, 0.459], ["Ca", "4i", 0.2321, 0, 0.8361], ["Al", "4i", 0.0842, 0, 0.1496], ["Al", "4i", 0.4647, 0, 0.1929], ["Ge", "4i", 0.1144, 0, 0.9616], ["Ge", "4i", 0.3416, 0, 0.6968], ["Ge", "4i", 0.4269, 0, 0.3789]], "relaxed_in": "r²SCAN", "starting_structure": "a calculated one from the Alexandria database"}, "ground_state": {"method": "r²SCAN", "program": "dft", "energy_above_hull_meV_per_atom": 41, "magnetic_order": "none"}, "notes_on_the_results": {"notes": ["By Löwdin's projections, Al1's p orbital along the axis of Vzz holds 0.61 electrons, and the two across it 0.65 each on average; Al2's p orbital along the axis of Vzz holds 0.70 electrons, and the two across it 0.64 each on average. These counts move charge from anions to cations, so they compare only between sites with like neighbours, and to about 0.03 electron. In our tests an imbalance of under 0.2 electron followed the gradient poorly.", "At Ca1, Ca2, Ge1, Ge2 and Ge3, a coarser mesh of k-points may change the gradient by up to a quarter, or by 0.04 × 10²¹ V/m² where it is small.", "Where the asymmetry is near 1, Vzz's sign and axis say little."]}, "run_times": {"this_property": ["r²SCAN single point with electric field gradients, 2 runs (14 atoms): 13 s (300 k-points) and 27 s (640 k-points) on 16 vCPUs (AMD EPYC).", "r²SCAN single point (14 atoms, 300 k-points): 13 s on 16 vCPUs (AMD EPYC).", "Together these used 14 vCPU-minutes."]}}